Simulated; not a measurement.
{"formula": "AgNiPd2O6", "space_group": "C2/m", "property": "a calculation that gave no result", "of": {"calculation": "magnetocrystalline anisotropy", "settings": {"functional": "r2SCAN", "self-consistent": false}}, "method": {"name": "magnetocrystalline anisotropy, for the crystal as relaxed in r²SCAN+U (U = 2.4 eV on Ni)", "program": "dft"}, "notes": ["The remaining notes are on the crystal's structure and ground state.", "r²SCAN+U can choose the wrong magnetic order, or give one to a crystal that really has none."], "caution": "The crystal's structure or ground state is in some doubt; see the notes after the results.", "structure": {"cell": {"a": 5.223, "b": 8.906, "c": 5.915, "beta": 106.85}, "sites": [["Ag", "2a", 0, 0, 0], ["Ni", "2d", 0, 0.5, 0.5], ["Pd", "4h", 0, 0.1668, 0.5], ["O", "4i", 0.2089, 0, 0.6897], ["O", "8j", 0.2215, 0.3427, 0.6727]], "relaxed_in": "r²SCAN+U (U = 2.4 eV on Ni)", "starting_structure": "a calculated one, made by putting other elements into a structure from the Materials Project or the Crystallography Open Database and relaxing it with the learned potential PET-OMat"}, "ground_state": {"method": "r²SCAN+U", "program": "dft", "energy_above_hull_meV_per_atom": 44, "magnetic_order": "ferromagnetic", "kind_of_order_is_decided_in_this_method": false}, "notes_on_the_results": {"notes": ["The anisotropy is not settled, since the spins' response to spin–orbit coupling could not be solved.", "The remaining notes are on the crystal's structure and ground state.", "The magnetic order is undecided, since the lowest states are too close to rank with confidence.", "The gap depends on the order: in r²SCAN+U and on the same k-points, another state, with opposed spins and no net moment, has a gap of 0.40 eV.", "The crystal comes out as a metal with its U, which suits insulators: a U favours moments, and an order of charges or orbitals that would open a gap can be missed."]}, "run_times": {"this_calculation": ["r²SCAN single point with force-theorem magnetic anisotropy, stopped by an error (10 atoms, 294 k-points, spin-polarised): 37 s on 16 vCPUs (AMD EPYC)."]}}